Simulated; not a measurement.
{"formula": "KHg2InSe4", "space_group": "I222", "property": "band gap", "method": {"name": "HSE06, without phonons or spin–orbit coupling, but for the values that name the coupling", "program": "dft", "known_error": "In our tests on 150 semiconductors to which it gave 1 to 4 eV, HSE06 missed the measured gap by 0.3 eV on average, and was up to about 1 eV too narrow in ionic ones."}, "notes": ["The change that spin–orbit coupling makes to the gap is from HSE06 made self-consistent with it.", "Coordinates of k are in the reciprocal axes of the conventional cell."], "structure": {"cell": {"a": 6.949, "b": 8.11, "c": 8.534}, "sites": [["K", "2a", 0, 0, 0], ["Hg", "4j", 0, 0.5, 0.1839], ["In", "2c", 0, 0, 0.5], ["Se", "8k", 0.2177, 0.1869, 0.3265]], "relaxed_in": "r²SCAN+rVV10", "starting_structure": "a calculated one from the Alexandria database"}, "values": {"band_gap_eV": 2.1, "gap_type": "indirect", "valence_top_at": "zone-boundary point k = (0, 0, 1)", "conduction_bottom_at": "Γ", "least_direct_gap_eV": 2.31, "least_direct_gap_at": "Γ", "band_gap_with_spin_orbit_eV": 2.07, "least_direct_gap_with_spin_orbit_eV": 2.21}, "ground_state": {"method": "r²SCAN+rVV10", "program": "dft", "energy_above_hull_meV_per_atom": 18, "band_gap_eV": 1.53, "band_gap_with_spin_orbit_eV": 1.51, "magnetic_order": "none"}, "run_times": {"this_property": ["HSE06 single point with band energies (8 atoms, 45 k-points, bands at 6 k-points): 38 s on 16 vCPUs (Intel Xeon).", "HSE06 single point (8 atoms, 16 k-points): 13 s on 16 vCPUs (Intel Xeon).", "HSE06+SOC single point (8 atoms, 16 k-points): 79 s on 16 vCPUs (Intel Xeon).", "Together these used 35 vCPU-minutes."]}}